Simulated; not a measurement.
{"formula": "MgF2", "space_group": "Pbcn", "property": "point defect", "of": {"defect": "Y on Mg's site"}, "method": {"name": "r²SCAN supercell at one k-point, searched from several starting structures in PBEsol, relaxed in VASP, given its energies by single points in our DFT code, corrected for its size, and set against HSE06's band edges", "program": "VASP 6.6.1 for the supercells' structures, with our DFT code for their energies, our DFT code for the band edges and the permittivity, and pydefect 0.10.1 for the correction", "known_error": "Twenty donors' levels were 0.15 eV from measured ones on average, but the seven deeper than 0.1 eV were 0.4 off and the worst 1.4; formation energies were 0.5 eV off for Schottky and Frenkel pairs, nearly all in halides, and a like calculation of neutral oxygen vacancies was 0.8 eV off. All those tests but the oxygen vacancies' had VASP's energies for the supercells, and not our DFT code's. The cells weren't relaxed again in our DFT code, which would usually change the energies only slightly."}, "notes": ["Charges from +1 to −1 were calculated, in a supercell of 96 atoms whose images lie 10.7 Å apart. There, at one mean-value k-point, away from Γ, VASP relaxed ten defect structures with PBEsol, and then, with r²SCAN, the best at each charge that the defect held. A relaxation stops, often at its first step in the second functional, once it is predicted to gain under 4 meV more in the first or 8 meV in the second, and that gain is counted. One that runs out of steps may have up to 50 meV left. The size correction (after Kumagai and Oba) uses a static permittivity of 5.3 to 5.5 by axis.", "Only the nearest neighbours are listed, so longer bonds may be left out. Where Y has a partly filled d shell, its levels are less sure, since r²SCAN misplaces such a shell. HSE06 often makes so wide a gap too narrow, by a few tenths of an eV or, in the widest, by over 2 eV, so levels may lie further from one edge or both than is given, and one just inside the true gap may be missed. The edges' error also passes into the formation energies of charged states, and of those with a shallow or localised carrier.", "The remaining notes are on the crystal's structure and ground state.", "The gap of a halide in r²SCAN is typically 25 to 35% too narrow, by our tests."], "caution": "Some of these results are doubtful; see the notes after them.", "structure": {"cell": {"a": 4.582, "b": 5.554, "c": 5.045}, "sites": [["Mg", "4c", 0, 0.1565, 0.25], ["F", "8d", 0.2297, 0.1151, 0.5822]], "relaxed_in": "r²SCAN", "starting_structure": "a calculated one from the Materials Cloud three-dimensional crystals database, as copied in the data set Massive Atomic Diversity"}, "values": {"host_band_gap_eV": 9.66, "stable_charges": [1, 0], "further_charges_may_be_stable": true, "transition_levels": [{"charges": "+1/0", "above_valence_band_eV": null, "below_conduction_band_eV": null}], "formation_energy_with_fermi_level_at_valence_band_top_eV": {"+1": -6.21, "0": null}, "formation_energy_with_fermi_level_in_mid_gap_eV": -1.38, "growth_for_these_energies": {"favours_the_defect": "most", "chemical_potentials_from_elements_at_0_K_eV": {"Y": -0.72, "Mg": 0.0}, "in_equilibrium_with": ["elemental Mg", "solid YF₃ from the Materials Project"]}, "unpaired_electrons": {"+1": 0, "0": 1}}, "ground_state": {"method": "r²SCAN", "program": "our DFT code", "energy_above_hull_meV_per_atom": 7, "magnetic_order": "none"}, "notes_on_the_results": {"notes": ["Aligned by the mean electrostatic potential, HSE06's valence-band top lies 1.11 eV below r²SCAN's, and its conduction-band bottom 0.31 eV above r²SCAN's, whose gap is 8.25 eV with the supercell's settings. Unless it is said below, a deep level stays put while those edges move, so its depth changes by that edge's shift.", "The formation energies and levels are from single points in our DFT code with r²SCAN, at the same k-point, on the structures that VASP relaxed: the perfect cell's and the defect's at charges of +1, 0 and −1, and also as the trapped electron distorts it. The elements' energies are our DFT code's too, as the chemical potentials are. The structures, the spins, the orbitals that decide which states count and the relaxation that follows a capture are VASP's. So are r²SCAN's own gap and band edges above.", "It isn't known whether the defect can turn negative.", "At a charge of +1, it has 6 F at 2.10 to 2.22 Å, where Mg had 6 F at 1.96 to 2.02 Å. At a charge of 0 the defect has the localised electron. 90% of its orbital is on one Y. The Y's 8 bonds to F, of 2.10 to 3.02 Å, lengthen by between 0.07 and 0.13 Å.", "The following capture's numbers are only for information, and aren't settled, since the energy of one of its two charges isn't. At a charge of 0 the defect can capture a hole from the valence-band top, which frees 7.73 eV. The atoms then move, by 2.0 amu^½ Å in mass-weighted distance, and give 1.50 eV to phonons, so the emission peaks at 6.23 eV. Of that relaxation, 0.63 eV is the correction for the cell's size, mostly for the ions' polarisation beyond it. The motion and its forces are only those within the cell. By the forces that set off that motion, the phonons' mean energy is 59 meV, and so the Huang–Rhys factor is 25. That makes the band 0.70 eV wide at half its height in the cold, and 0.78 eV at 300 K. The two states' parabolas cross 6.5 eV up, which is the classical barrier to capture without light. Any error in HSE06's gap passes into these energies.", "At a charge of −1 the extra electrons spread widely from each of the search's usual starting structures that settled in PBEsol, whose conduction band lies too low. So four distorted starting structures were relaxed again at a k-point where that band lies 0.91 eV higher. The lowest structure that kept those electrons localised was relaxed in r²SCAN at the usual k-point, and kept them there too.", "At a charge of 0 the electron settles deeply on Y, whose empty d levels r²SCAN may put far too low, so that charge's energy and levels aren't settled.", "These numbers aren't settled, and are only for information. With the Fermi level at the valence-band top, the formation energy came out at 1.51 eV at a charge of 0. A localised carrier's energy is from an orbital of the distorted cell without it, and moves with its band edge from r²SCAN to HSE06. Counted from the valence-band top, the runs put the level (+1/0) at 7.73 eV.", "With the Fermi level at the valence-band top, the formation energy is 12.40 eV at a charge of −1. By these runs that charge is never stable, and in a larger cell the defect may not keep it.", "F₂ is taken as no richer than at 1000 K and 1 bar, and all else is at 0 K. With the Fermi level less than 6.21 eV above the valence-band top its energy is below zero, so it would form until it had pushed the Fermi level back.", "The remaining notes are on the crystal's structure and ground state.", "The crystal lies 7 meV per atom above another structure of this formula, one from the Materials Project in space group P4_2/mnm."]}, "run_times": {"this_property": ["Our DFT code, r²SCAN single point, 6 runs: from 3 s (12 atoms, 72 k-points) to 79 s (96 atoms, 1 k-point, spin-polarised) on 4 vCPUs, summing to 3.7 min.", "Our DFT code, HSE06 single point with band energies (12 atoms, 54 k-points, bands at 1 k-point): 17 s on 16 vCPUs (AMD EPYC).", "Our DFT code, r²SCAN single point with band energies, 2 runs (12 atoms, 192 k-points): 8 s (bands at 18 k-points) and 9 s (bands at 4 k-points) on 4 vCPUs.", "Our DFT code, r²SCAN DFPT Γ-point phonons, permittivity and Born charges with their ground state (12 atoms, 72 k-points, further k-points of its own for the field's response): 13 s on 16 vCPUs (AMD EPYC).", "pydefect, finite-size charge corrections, 17 runs: 2 to 3 s each on 4 vCPUs, summing to 50 s.", "Its runs, timed or not, include those on the perfect crystal, and any on an element, but not those behind its hull of competing phases."]}}